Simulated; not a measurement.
{"formula": "Pb2V2O5(SeO3)2", "space_group": "P-1", "property": "relaxed structure and ground state", "method": {"name": "vdW-DF3-opt2", "program": "VASP 6.6.1", "in_general": "The crystal is relaxed with density functional theory in VASP, a plane-wave PAW code, using vdW-DF3-opt2, a nonlocal van der Waals functional, with spin. DFT starts from a learned potential's guess (PET-MAD or PET-OMat) where that lies near the starting structure, and from the starting structure too where the guess goes far. A few collinear magnetic orders are tried wherever a moment survives, and the relaxation keeps the starting symmetry unless such an order lowers it. All this is at 0 K, for perfectly ordered crystals, without zero-point energy, spin–orbit coupling or a Hubbard U. VASP gives the energies, forces and stresses, and our own optimiser moves the atoms and the cell, with the stress corrected for the finite cutoff.", "caveats": ["Spin–orbit coupling, which is left out, may narrow this gap. In our tests on 186 insulators with lead, pooled over methods from PBE and r²SCAN to hybrids and G₀W₀, it took 0.3 eV off the gap in the median, and up to 1.4."]}, "structure": {"cell": {"a": 6.832, "b": 7.175, "c": 9.838, "alpha": 96.72, "beta": 92.99, "gamma": 95.44}, "sites": [["Pb", "2i", 0.1293, 0.4506, 0.2552], ["Pb", "2i", 0.1734, 0.1425, 0.8987], ["V", "2i", 0.3357, 0.9457, 0.2466], ["V", "2i", 0.3375, 0.8387, 0.5495], ["Se", "2i", 0.3385, 0.6607, 0.9486], ["Se", "2i", 0.3387, 0.4, 0.5975], ["O", "2i", 0.1173, 0.7513, 0.9213], ["O", "2i", 0.1157, 0.7279, 0.5312], ["O", "2i", 0.1347, 0.7861, 0.2251], ["O", "2i", 0.2267, 0.3998, 0.7482], ["O", "2i", 0.2607, 0.1273, 0.1759], ["O", "2i", 0.2721, 0.4703, 0.0375], ["O", "2i", 0.3318, 0.0267, 0.4344], ["O", "2i", 0.3631, 0.9727, 0.7085], ["O", "2i", 0.445, 0.704, 0.3682], ["O", "2i", 0.4551, 0.8239, 0.0875], ["O", "2i", 0.4642, 0.6308, 0.6223]], "relaxed_in": "vdW-DF3-opt2", "starting_structure": "a measured one from the Crystallography Open Database", "before_relaxation": {"space_group": "P-1", "cell": {"a": 6.832, "b": 7.181, "c": 9.857, "alpha": 96.03, "beta": 93.66, "gamma": 95.45}, "sites": [["Pb", "2i", 0.1366, 0.4492, 0.2531], ["Pb", "2i", 0.1778, 0.1435, 0.8967], ["V", "2i", 0.3343, 0.9421, 0.2479], ["V", "2i", 0.3427, 0.8411, 0.5517], ["Se", "2i", 0.3335, 0.6621, 0.953], ["Se", "2i", 0.3416, 0.403, 0.6021], ["O", "2i", 0.1173, 0.7511, 0.9223], ["O", "2i", 0.1202, 0.7345, 0.5298], ["O", "2i", 0.1332, 0.785, 0.2276], ["O", "2i", 0.2287, 0.3922, 0.7468], ["O", "2i", 0.2608, 0.1207, 0.175], ["O", "2i", 0.2685, 0.4733, 0.0389], ["O", "2i", 0.3345, 0.0283, 0.4327], ["O", "2i", 0.3615, 0.972, 0.7088], ["O", "2i", 0.4472, 0.7025, 0.3676], ["O", "2i", 0.451, 0.8193, 0.0872], ["O", "2i", 0.4632, 0.6279, 0.6275]]}}, "values": {"volume_Å3_per_atom": 13.99, "density_g_per_cm3": 5.93, "formation_energy_eV_per_atom": -1.707, "band_gap_eV": 2.35, "least_direct_gap_eV": 2.43, "magnetic_order": "none"}, "measured": ["Measured at an unlisted temperature: a = 6.832 Å, b = 7.181 Å, c = 9.857 Å, α = 96.03°, β = 93.66° and γ = 95.45° (Li et al., Inorganic Chemistry, 2010; COD 4315913). The relaxed volume is 0.3% smaller. In the measured cell, the relaxed fractional coordinates put every atom within 0.06 Å of its measured place."], "notes_on_the_results": {"notes": ["Relaxed Pb₂V₂O₅(SeO₃)₂: space group P-1, 34 atoms in the primitive cell, 13.99 Å³ per atom, 5.93 g/cm³", "Neighbours: Pb1 has 6 O at 2.41 to 2.78 Å [2 more O at 3.07 to 3.10 Å]. Pb2 has 8 O at 2.50 to 2.83 Å [1 more O at 3.38 Å]. V1 has 6 O (5 at 1.66 to 2.09 and 1 at 2.37 Å) [VO₆ octahedron, uneven bonds, angles 72 to 103°]. V2 has 6 O at 1.63 to 2.36 Å [VO₆ octahedron, uneven bonds, angles 76 to 108°]. Se1 and Se2 have 3 O at 1.70 to 1.79 Å [SeO₃ trigonal pyramid]. O1 has 1 Se at 1.72 Å and 3 Pb (1 at 2.57 and 2 at 2.83 Å). O2 has 1 V at 1.63 Å. O3 and O5 have 1 V at 1.66 to 1.69 Å and 2 Pb at 2.46 to 2.78 Å. O4 and O6 have 1 Se at 1.70 to 1.74 Å and 2 Pb at 2.41 to 2.75 Å. O7 has 3 V (1 at 1.86, 1 at 1.87 and 1 at 2.36 Å, the nearest two 116° apart). O8 has 2 V at 1.73 and 2.09 Å (107° apart) and 1 Pb at 2.59 Å. O9 has 1 Se at 1.75 Å, 2 V at 2.13 and 2.37 Å and 1 Pb at 2.78 Å. O10 has 1 Se at 1.79 Å, 1 V at 1.96 Å (Se–O–V 128°) and 1 Pb at 2.52 Å. O11 has 1 Se at 1.77 Å and 1 V at 1.98 Å (Se–O–V 119°). The shortest V–V distance is 3.09 Å, Pb–V 3.66 Å and Pb–Pb 3.78 Å.", "Formation energy: −1.707 eV per atom, from fcc Pb (space group Fm-3m), bcc V (space group Im-3m), trigonal Se (space group P3_121) and O₂ molecules.", "Magnetism: no moments survive from a start with parallel spins.", "Band gap (vdW-DF3-opt2): 2.35 eV, indirect, from a point near k = (0.23, 0.07, −0.46) to a point near k = (−0.4, 0.4, 0.33). The least direct gap is 2.43 eV, at a point near k = (0.27, 0.11, −0.43). Spin–orbit coupling, which is left out, may narrow this gap. In our tests on 186 insulators with lead, pooled over methods from PBE and r²SCAN to hybrids and G₀W₀, it took 0.3 eV off the gap in the median, and up to 1.4. Here k is in the reciprocal axes of the conventional cell."]}, "run_times": {"this_calculation": ["The learned potential PET-OMat, first guess at the structure, which DFT may not use (34 atoms): 12 s on 4 vCPUs (AMD EPYC).", "VASP, vdW-DF3-opt2 single point, 2 runs (34 atoms): 5.5 min (12 k-points, spin-polarised, light settings) and 13 min (60 k-points) on 32 vCPUs (AMD EPYC).", "The learned potential PET-OMat, finite-difference Hessian to precondition DFT's relaxation (34 atoms): 17 s on 4 vCPUs (AMD EPYC).", "VASP, vdW-DF3-opt2 relaxation (34 atoms, 12 k-points, 5 steps): 9.3 min on 32 vCPUs (Intel Xeon).", "VASP, vdW-DF3-opt2 single point with band energies (34 atoms, 24 k-points, bands at 182 k-points): 25 min on 32 vCPUs (AMD EPYC).", "Together these used 28 vCPU-hours."]}}